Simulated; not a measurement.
{"formula": "Ag3Sn", "space_group": "Pmmn", "property": "dilute substitutional solute", "of": {"solute": "Al"}, "method": {"name": "r²SCAN supercell, relaxed in a fixed cell and corrected for its strain", "program": "dft", "known_error": "In pure non-magnetic metals, plain r²SCAN missed 22 measured heats of solution by 0.13 eV on average and up to 0.5, 32 changes of volume by 0.6 Å³ and up to 3.8, with transition metals' the worst, and 18 bindings with a vacancy by 0.07 eV and up to 0.2, and all three heats at saturation were 0.3 to 0.7 eV too high; no compound was checked."}, "notes": ["One atom of Al took the place of one of Sn or Ag in a supercell of 48 atoms that repeats every 9.3 Å, and the atoms were relaxed in the fixed cell. Each of three unlike sites was calculated.", "No site between the atoms was calculated. Each relaxation kept its starting symmetry, so a lower form with less would have been missed. Zero-point motion and the entropy of vibrations are left out.", "An element's sites are numbered in the order in which the structure lists them.", "The values leave out spin–orbit coupling.", "The remaining notes are on the crystal's structure and ground state.", "r²SCAN puts grey tin, the reference for Sn, about 0.1 eV per atom too far below white tin, the metal (against the real difference in Mehl et al., arXiv:2010.07168). So a metal's formation energy can be about 0.1 eV too high for each Sn atom, as our fit to measured intermetallics also finds, with a wide scatter. That changes its energy above the hull only where elemental Sn is a competing phase."], "values": {"replaces": "Sn", "heat_of_solution_from_its_element_eV": -0.07, "chemical_potential_of_the_replaced_atom_for_that_heat_from_its_element_eV": 0.0, "heat_of_solution_at_saturation_eV": 0.24, "change_of_volume_Å3_per_solute_atom": -8.4}, "structure": {"origin_choice": 2, "cell": {"a": 4.801, "b": 6.005, "c": 5.219}, "sites": [["Ag", "2a", 0.25, 0.25, 0.1731], ["Ag", "4e", 0.25, 0.0004, 0.6623], ["Sn", "2b", 0.25, 0.75, 0.1679]], "relaxed_in": "r²SCAN", "starting_structure": "a measured one from the Crystallography Open Database"}, "ground_state": {"method": "r²SCAN", "program": "dft", "energy_above_hull_meV_per_atom": 19, "magnetic_order": "none"}, "notes_on_the_results": {"notes": ["Its heat of solution on Sn is −0.07 eV, counted from fcc Al (space group Fm-3m), so dissolving it gives off heat. That is for the growth of the host that favours the solute most, with a chemical potential, counted from the element at 0 K, of 0.00 eV for Sn, in equilibrium with elemental Ag. It would be 0.32 eV on Ag2 and 0.35 eV on Ag1, in the growth that favours each. At saturation the heat on Sn is 0.24 eV, with chemical potentials, counted from the elements at 0 K, of −0.31 eV for Al and 0.00 eV for Sn, in equilibrium with elemental Sn and solid Ag₄Al (structure by analogy). The higher that is, the less dissolves.", "Relaxing moves the nearest atoms: 12 Ag by 0.08 Å inwards on average. By the cell's stress and the host's bulk modulus, each atom of Al would shrink the crystal by 8.4 Å³, or 44% of a mean atom's volume. For the fixed cell's strain, 0.01 eV has been taken off its energy there. No moment was put on the solute."]}, "run_times": {"this_property": ["Choice of a supercell: 3 s on 16 vCPUs (Intel Xeon).", "r²SCAN single point, 9 runs: from 12 s (8 atoms, 1,134 k-points) to 5.2 min (48 atoms, 189 k-points) on 16 vCPUs (AMD EPYC), summing to 15 min.", "r²SCAN relaxation in a fixed cell, 6 runs (48 atoms, 18 k-points, 4 steps): 41 to 66 s each on 16 vCPUs (AMD EPYC), summing to 5.0 min.", "Together these used 5.3 vCPU-hours.", "Its runs, timed or not, include those on the perfect crystal, but not any shared ones behind its elements' energies and its competing phases."]}}